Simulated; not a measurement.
{"formula": "Cu2In2Te3S", "space_group": "C2", "property": "large polarons", "method": {"name": "r²SCAN+rVV10, by Fröhlich's model and Feynman's solution of it, from the band masses, the Born charges and the vibrations at Γ, with the response to a field in r²SCAN", "program": "dft", "known_error": "In our tests on six simple semiconductors and halides, the electrons' coupling lay within 20% of the value that follows from measurements in five (listed by Devreese, arXiv:cond-mat/0004497) and was half of it in CuCl (whose measured phonon we took from memory), and holes, edges of d or f bands and compounds of Pb, Bi or Po weren't tested."}, "notes": ["Spin–orbit coupling is left out. Where an edge is made of the levels of In or Te, other than s levels, it can change that carrier's mass severalfold, and the other values change with the mass.", "Masses are in electron masses, at the polar phonons' energy from each band edge, and α is the Fröhlich coupling. The model leaves out short-range forces, which can trap a carrier whatever its α.", "The remaining notes are on the crystal's structure and ground state.", "r²SCAN+rVV10 puts Cu's and Ag's filled d levels too high, so such a compound's gap is typically 0.6 to 1.1 eV too narrow, and can close.", "With spin–orbit coupling a gap in r²SCAN+rVV10 is usually too narrow, so it needn't be nearer the real one than the gap without."], "caution": "Some of these results are doubtful; see the notes after them.", "values": {"electron_frohlich_coupling": 0.107, "electron_polaron_binding_meV": 2.5, "electron_polaron_mass_m_e": 0.069, "hole_frohlich_coupling": 0.351, "hole_polaron_binding_meV": 8.1, "hole_polaron_mass_m_e": 0.68, "mean_longitudinal_polar_phonon_meV": 23}, "structure": {"cell": {"a": 13.473, "b": 6.014, "c": 6.04, "beta": 116.6}, "sites": [["Cu", "4c", 0.1131, 0, 0.8351], ["In", "4c", 0.1203, 0.4564, 0.3844], ["Te", "2a", 0, 0.759, 0], ["Te", "4c", 0.2492, 0.7257, 0.7884], ["S", "2b", 0, 0.2036, 0.5]], "relaxed_in": "r²SCAN+rVV10", "starting_structure": "a calculated one from the Open Quantum Materials Database"}, "ground_state": {"method": "r²SCAN+rVV10", "program": "dft", "energy_above_hull_meV_per_atom": 20, "magnetic_order": "none"}, "notes_on_the_results": {"notes": ["ε∞ is 11.34 and ε₀ is 14.0, and 1/ε∞ − 1/ε₀, as a mean over directions, is 0.0169. The longitudinal polar modes that screen most lie between 9 and 36 meV. One mean stands for them only roughly.", "Electrons, at Γ: the conductivity mass is 0.068, and α uses ⟨√m⟩² = 0.065. Summed over the polar modes, α is 0.11, and with a mean phonon of 23 meV the length √(ħ/2mω) is 50.3 Å. The polaron is bound by 2.5 meV, and its mass is 0.069.", "Holes, at Γ: the conductivity mass is 0.64, and α uses ⟨√m⟩² = 0.70, over 2 bands. Summed over the polar modes, α is 0.35, and with a mean phonon of 23 meV the length √(ħ/2mω) is 15.4 Å. The polaron is bound by 8.1 meV, and its mass is 0.68. By direction and band, the masses run from about 0.28 to 2.7 or more, so one mass stands for them only roughly.", "Each band within 0.12 eV of an edge is calculated out to 0.4 Å⁻¹ from it, and interpolated smoothly between the calculated directions. The conductivity mass is from the carriers' mean squared speed in those bands, by Boltzmann's weights. Their kT is set to two fifths of the phonons' energy, so that a parabolic band's current would be carried at that energy.", "For the coupling and the range of masses, a band is taken as a parabola in each direction, which understates α and the polaron's mass where it flattens further out. Where it doesn't reach the phonons' energy, the parabola is fitted where it comes nearest to that, and is rough. In the coupling, a split-off band counts by its Boltzmann factor at 300 K, or is left out if it's over 0.04 eV away and flat in some direction. A polaron's mass is the conductivity mass times the factor that Feynman's whole solution gives for the ellipsoid that best fits its band.", "With so narrow a calculated gap, ε∞ and a light band's mass can be far off, and the polarons' values with them."]}, "run_times": {"this_property": ["r²SCAN+rVV10 finite-difference Γ-point phonons with their ground state (8 atoms, 200 k-points): 3.7 min on 16 vCPUs (AMD EPYC).", "r²SCAN DFPT permittivity and Born charges with their ground state (8 atoms, 200 k-points, further k-points of its own for the field's response): 7 s on one H100 GPU.", "r²SCAN+rVV10 single point with band energies (8 atoms, 96 k-points, bands at 105 k-points): 12 s on 16 vCPUs (AMD EPYC).", "Together these used 62 vCPU-minutes and 7 s of an H100."]}}